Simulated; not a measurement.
{"formula": "ScZr5Ir6", "space_group": "C2/m", "property": "orbital make-up of the electronic states", "method": {"name": "r²SCAN, with Löwdin's projections of the states", "program": "our DFT code", "known_error": "In our tests on 61 crystals, our DFT code and VASP agreed within 0.05 eV on a centre and 1 point on a share nine times in ten, but another choice of orbitals often changes a share by 10 to 60% of itself, and typically moves a centre by 0.1 eV, or by 0.3 for an early metal's d and 0.7 for a metal's p."}, "notes": ["Our DFT code projects the states on free atoms' orbitals, made orthogonal by Löwdin's method, and our own script averages over energy, so counts and shares are approximate.", "A shell's centre is the mean energy of the middle 80% of its filled states, over all its element's atoms, and its marks are the means around their 10% and 90% points. Its count includes its share of the bonds, so a formally empty shell has one too.", "Energies are from the Fermi level, and states are counted down to −12 eV, or −17 for Sc 3d and Zr 4d. A shell may have gaps between its marks, so its centre is a mean and needn't be a level. Weight in a distant band can pull a mark far out, and the centre too.", "Densities of states are of both spins, and are converged to about 5%, except beside narrow peaks and in dips. Those at the Fermi level are averaged over about 0.1 eV, so beside a steep edge they take in its tail.", "The rest of the states lies in shells that aren't named, such as most elements' outer s, or in no orbital, as between the atoms. Most metals' empty p shells aren't projected on, so their neighbours' counts and shares take in part of that weight.", "The d shell of Sc is wide enough to take in part of the neighbours' states, so its weight in the filled states and at the Fermi level can be too high.", "These states are calculated without spin–orbit coupling, which would split Ir 5d."], "values": {"filled_shells": {"Sc 3d": {"electrons_per_atom": 1.8, "centre_eV": -3.1, "lower_mark_eV": -5.2, "upper_mark_eV": -0.9}, "Zr 4d": {"electrons_per_atom": 3.0, "centre_eV": -3.23, "lower_mark_eV": -5.3, "upper_mark_eV": -0.6}, "Ir 5d": {"electrons_per_atom": 8.0, "centre_eV": -3.3, "lower_mark_eV": -4.8, "upper_mark_eV": -1.6}}, "states_at_the_fermi_level_per_eV_per_atom": 0.62, "mean_states_per_eV_per_atom_in_ranges_from_the_fermi_level": {"−1.5 to 0 eV": 0.47, "−0.3 to 0 eV": 0.57, "0 to 0.3 eV": 0.61, "0 to 1.5 eV": 0.91}, "shares_at_the_fermi_level_percent": {"Zr 4d": 46, "Ir 5d": 33, "Sc 3d": 4, "the rest": 17}, "states_at_the_fermi_level_per_eV_per_atom_of_its_element": {"Sc 3d": 0.27, "Zr 4d": 0.69, "Ir 5d": 0.41}}, "structure": {"cell": {"a": 14.916, "b": 6.189, "c": 4.771, "beta": 106.57}, "sites": [["Sc", "2a", 0, 0, 0], ["Zr", "2b", 0, 0.5, 0], ["Zr", "4i", 0.1682, 0, 0.6403], ["Zr", "4i", 0.3291, 0, 0.3558], ["Ir", "4h", 0, 0.2514, 0.5], ["Ir", "8j", 0.1581, 0.2501, 0.1131]], "relaxed_in": "r²SCAN", "starting_structure": "a calculated one from the Alexandria database"}, "ground_state": {"method": "r²SCAN", "program": "our DFT code", "energy_above_hull_meV_per_atom": 75, "magnetic_order": "none"}, "notes_on_the_results": {"notes": ["Within 1.5 eV of the Fermi level the density of states, per eV and atom and averaged over about 0.1 eV, is highest (1.18) at +1.30 eV. Within 1.5 eV of the Fermi level it is lowest (0.35) at −1.10 eV."]}, "run_times": {"this_property": ["Our DFT code, r²SCAN single point with density of states (12 atoms, 288 k-points, 2,016-point k-mesh for the density of states): 50 s on 16 vCPUs (AMD EPYC)."]}}